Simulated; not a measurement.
{"formula": "Be2C", "space_group": "Fm-3m", "property": "relaxed structure and ground state", "method": {"name": "optB88-vdW", "program": "VASP 6.6.1", "in_general": "The crystal is relaxed with density functional theory in VASP, a plane-wave PAW code, using optB88-vdW, a nonlocal van der Waals functional, with spin. DFT starts from a learned potential's guess (PET-MAD or PET-OMat) where that lies near the starting structure, and from the starting structure too where the guess goes far. A few collinear magnetic orders are tried wherever a moment survives, and the relaxation keeps the starting symmetry unless such an order lowers it. All this is at 0 K, for perfectly ordered crystals, without zero-point energy, spin–orbit coupling or a Hubbard U. VASP gives the energies, forces and stresses, and our own optimiser moves the atoms and the cell, with the stress corrected for the finite cutoff."}, "structure": {"cell": {"a": 4.323}, "sites": [["Be", "8c", 0.25, 0.25, 0.25], ["C", "4a", 0, 0, 0]], "relaxed_in": "optB88-vdW", "starting_structure": "a measured one from the Crystallography Open Database", "before_relaxation": {"space_group": "Fm-3m", "cell": {"a": 4.33}, "sites": [["Be", "8c", 0.25, 0.25, 0.25], ["C", "4a", 0, 0, 0]]}}, "values": {"volume_Å3_per_atom": 6.73, "density_g_per_cm3": 2.47, "formation_energy_eV_per_atom": -0.342, "band_gap_eV": 1.4, "least_direct_gap_eV": 4.23, "magnetic_order": "none"}, "measured": ["Measured at an unlisted temperature: a = 4.330 Å (Wyckoff, Crystal Structures, volume 1, 1963; COD 9009053). The relaxed volume is 0.5% smaller."], "notes_on_the_results": {"notes": ["Relaxed Be₂C: space group Fm-3m, 3 atoms in the primitive cell, 6.73 Å³ per atom, 2.47 g/cm³", "Neighbours: Be has 4 C at 1.87 Å [BeC₄ tetrahedron]. C has 8 Be at 1.87 Å [CBe₈ cube]. The shortest Be–Be distance is 2.16 Å.", "Formation energy: −0.342 eV per atom, from hcp Be (space group P6_3/mmc) and graphite (space group P6_3/mmc).", "Magnetism: no moments survive from a start with parallel spins.", "Band gap (optB88-vdW): 1.40 eV, indirect, from Γ to X. The least direct gap is 4.23 eV, at Γ."]}, "run_times": {"this_calculation": ["VASP, optB88-vdW single point, 2 runs (3 atoms): 8 s (6×6×6 k-mesh, spin-polarised, light settings) and 9 s (10×10×10 k-mesh) on 16 vCPUs.", "The learned potential PET-OMat, finite-difference Hessian to precondition DFT's relaxation (3 atoms): 13 s on 4 vCPUs (AMD EPYC).", "VASP, optB88-vdW relaxation (3 atoms, 6×6×6 k-mesh, 3 steps): 11 s on 16 vCPUs (Intel Xeon).", "VASP, optB88-vdW single point with band energies (3 atoms, 432 k-points, bands at 142 k-points): 17 s on 16 vCPUs (AMD EPYC).", "Together these used 13 vCPU-minutes."]}}